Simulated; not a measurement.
{"formula": "Ba2NdNbO6", "space_group": "Fm-3m", "property": "electric field gradients and quadrupole couplings", "method": {"name": "r²SCAN", "program": "our DFT code", "known_error": "In our tests on 74 crystals, 83 quadrupole couplings of various elements lay typically 10% from the measured ones, and within 25% four times in five, though small ones can be far off."}, "notes": ["The gradients are for atoms at rest. Vzz is the tensor's principal value of largest size. A coupling is the size of eQVzz/h, for the isotope's tabulated quadrupole moment Q (Stone, IAEA, INDC(NDS)-0833, 2021).", "Any hyperfine field from the 4f moments of Nd is left out.", "The remaining notes are on the crystal's structure and ground state.", "A real form can lie above another if it is made at high pressure or temperature. DFT can also misrank two forms, as r²SCAN puts rutile above anatase, and hcp Co above bcc.", "Nd is calculated as trivalent, with its 4f electrons held in the core, so their moment and levels are left out. Its PAW file is pslibrary's, regenerated with an added f projector that was set by agreement with VASP.", "The gap in r²SCAN is usually too narrow, but the 4f levels that are left out, above all Pr's and Tb's, can really lie inside a wide gap, and make the real one narrower still."], "caution": "The crystal's structure or ground state is in some doubt; see the notes after the results.", "structure": {"cell": {"a": 8.631}, "sites": [["Ba", "8c", 0.25, 0.25, 0.25], ["Nd", "4a", 0, 0, 0], ["Nb", "4b", 0.5, 0.5, 0.5], ["O", "24e", 0.2691, 0, 0]], "relaxed_in": "r²SCAN", "starting_structure": "a calculated one from the Materials Project"}, "values": {"sites": {"Ba": {"Vzz_1e21_V_per_m2": 0.0}, "Nd": {"Vzz_1e21_V_per_m2": 0.0}, "Nb": {"Vzz_1e21_V_per_m2": 0.0}, "O": {"Vzz_1e21_V_per_m2": -1.96, "asymmetry": 0.0, "Vzz_axis": "along ⟨100⟩ (towards a neighbouring Nb)", "isotope": "17O", "quadrupole_coupling_size_MHz": 1.21, "highest_NQR_line_MHz": 0.364}}}, "ground_state": {"method": "r²SCAN", "program": "our DFT code", "energy_above_hull_meV_per_atom": 17, "magnetic_order_without_4f_moments": "none"}, "notes_on_the_results": {"notes": ["Among the atoms of O, Vzz lies along 3 different directions.", "By Löwdin's projections, O's p orbital along the axis of Vzz holds 1.66 electrons, and the two across it 1.66 each on average. These counts move charge from anions to cations, so they compare only between sites with like neighbours, and to about 0.03 electron. In our tests an imbalance of under 0.2 electron followed the gradient poorly.", "The remaining notes are on the crystal's structure and ground state.", "The crystal lies 17 meV per atom above another structure of this formula, a measured one (COD 1528499) in space group C2/m."]}, "run_times": {"this_property": ["Our DFT code, r²SCAN single point with electric field gradients (10 atoms, 6×6×6 k-mesh): 6 s on 4 vCPUs (AMD EPYC).", "Our DFT code, r²SCAN single point (10 atoms, 6×6×6 k-mesh): 10 s on 4 vCPUs (AMD EPYC).", "Together these used 64 vCPU-seconds."]}}